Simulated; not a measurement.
{"formula": "K4Si23", "space_group": "Pm-3n", "property": "relaxed structure and ground state", "method": {"name": "PBE", "program": "dft", "in_general": "The crystal is relaxed with density functional theory in a plane-wave PAW code, using PBE, a GGA functional, with spin. DFT starts from a learned potential's guess (PET-MAD or PET-OMat) where that lies near the starting structure, and from the starting structure too where the guess goes far. A few collinear magnetic orders are tried wherever a moment survives, and the relaxation keeps the starting symmetry unless such an order lowers it. All this is at 0 K, for perfectly ordered crystals, without zero-point energy, spin–orbit coupling, a Hubbard U or long-range dispersion forces."}, "values": {"volume_Å3_per_atom": 20.52, "density_g_per_cm3": 2.4, "formation_energy_eV_per_atom": -0.019, "band_gap_eV": 0.0, "magnetic_order": "none"}, "structure": {"cell": {"a": 10.348}, "sites": [["K", "2a", 0, 0, 0], ["K", "6c", 0.25, 0, 0.5], ["Si", "6d", 0.25, 0.5, 0], ["Si", "16i", 0.1848, 0.1848, 0.1848], ["Si", "24k", 0, 0.1186, 0.3066]], "relaxed_in": "PBE", "starting_structure": "a calculated one from the Materials Project", "before_relaxation": {"space_group": "Pm-3n", "cell": {"a": 10.285}, "sites": [["K", "2a", 0, 0, 0], ["K", "6c", 0.25, 0, 0.5], ["Si", "6d", 0.25, 0.5, 0], ["Si", "16i", 0.185, 0.185, 0.185], ["Si", "24k", 0, 0.1184, 0.3066]]}}, "notes_on_the_results": {"notes": ["Relaxed K₄Si₂₃: space group Pm-3n, 54 atoms in the primitive cell, 20.52 Å³ per atom, 2.40 g/cm³", "Neighbours: K1 has 20 Si (8 at 3.31 and 12 at 3.40 Å). K2 has 24 Si at 3.49 to 3.99 Å. Si1 has 4 Si at 2.42 Å and 4 K at 3.66 Å. Si2 has 4 Si (1 at 2.34 and 3 at 2.39 Å) and 4 K (1 at 3.31 and 3 at 3.84 Å) [12 more Si at 3.82 to 3.89 Å]. Si3 has 4 Si (2 at 2.39, 1 at 2.42 and 1 at 2.45 Å) and 4 K (1 at 3.40, 2 at 3.49 and 1 at 3.99 Å) [10 more Si at 3.85 to 3.93 Å].", "Formation energy: −0.019 eV per atom, from bcc K (space group Im-3m) and Si (space group Fd-3m).", "Magnetism: no moments survive from a start with parallel spins.", "Band gap (PBE): none, so it is a metal. Its Fermi level lies about 0.6 eV above a gap of about 1.2 eV, with 8 electrons between them for every 54 atoms. The density of states at the Fermi level, averaged over about 0.1 eV, is 0.41 per eV per atom."]}, "run_times": {"this_calculation": ["The learned potential PET-MAD, first guess at the structure, which DFT may not use (54 atoms): 16 s on 4 vCPUs (Intel Xeon).", "PBE single point, 3 runs (54 atoms): from 11 s (3×3×3 k-mesh, spin-polarised) to 20 s (32 k-points, spin-polarised, light settings) on 16 vCPUs (Intel Xeon), summing to 45 s.", "PBE single point (54 atoms, 32 k-points, light settings): 28 s on 4 vCPUs (Intel Xeon).", "PBE relaxation (54 atoms, 54 k-points, 4 steps): 11 s on 16 vCPUs (AMD EPYC).", "PBE single point with band energies (54 atoms, 54 k-points, bands at 19 k-points): 21 s on 16 vCPUs (Intel Xeon).", "Together these used 23 vCPU-minutes."]}}